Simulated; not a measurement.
{"formula": "CrIrAl5", "space_group": "P4/mmm", "property": "plasma frequency and Fermi velocity", "method": {"name": "r²SCAN", "program": "The DFT code and BoltzTraP2 26.3.1", "known_error": "In our tests on 28 metals, its plasma frequencies missed the measured ones by 13% in the median and were mostly too high, most of all in the magnets Fe and FeSn, at 1.7 and 2.6 times the measured."}, "notes": ["BoltzTraP2 interpolated the bands from 180 irreducible k-points. The sums over the Fermi surface are at 300 K, without spin–orbit coupling. The plasma frequency is Drude's, unscreened. All electrons are taken to have one mean free path λ, which isn't calculated. Correlations that make electrons heavier are left out.", "These are the figures of the magnetic order that is given, and can change much with that order.", "The remaining notes are on the crystal's structure and ground state.", "r²SCAN puts the magnetic metals Cr, Fe and Co too low in energy beside many of their compounds, so one that has been made can seem unstable, most of all where that element is among its competing phases.", "r²SCAN can give a metal moments that are too large, or that the real one lacks, and can choose the wrong order."], "caution": "The crystal's structure or ground state is in some doubt; see the notes after the results.", "structure": {"cell": {"a": 4.192, "c": 6.339}, "sites": [["Cr", "1a", 0, 0, 0], ["Ir", "1b", 0, 0, 0.5], ["Al", "1c", 0.5, 0.5, 0], ["Al", "4i", 0, 0.5, 0.2846]], "relaxed_in": "r²SCAN", "starting_structure": "a calculated one from the Alexandria database"}, "values": {"plasma_frequency_eV": 4.79, "rms_fermi_velocity_1e5_m_per_s": 6.01, "resistivity_times_mean_free_path_1e-16_ohm_m2": 14.4, "lowest_plasma_frequency_eV": 3.79, "highest_plasma_frequency_eV": 5.22, "resistivity_times_mean_free_path_along_best_axis_1e-16_ohm_m2": 12.3, "resistivity_times_mean_free_path_along_worst_axis_1e-16_ohm_m2": 22.3, "spin_polarisation_of_current_percent": 11}, "ground_state": {"method": "r²SCAN", "program": "dft", "energy_above_hull_meV_per_atom": 81, "magnetic_order": "ferromagnetic", "kind_of_order_is_decided_in_this_method": false}, "notes_on_the_results": {"notes": ["The plasma frequency is 5.22 eV in the ab plane and 3.79 along c, with a root mean square of 4.79.", "The resistivity times λ is 12.3 × 10⁻¹⁶ Ω m² in the ab plane and 22.3 along c, with a harmonic mean of 14.4.", "The mean plasma frequency is 3.57 eV for the majority spin and 3.19 eV for the minority spin, which add in squares. In these sums the two spins have 0.24 and 0.15 states per eV and atom, with root-mean-square velocities of 5.72 and 6.45 × 10⁵ m/s. With one relaxation time, the current's spin polarisation is 11%, in favour of the majority spin.", "The remaining notes are on the crystal's structure and ground state.", "The magnetic order is undecided, since the lowest states are too close to rank with confidence."]}, "run_times": {"this_property": ["r²SCAN single point with band energies, 3 runs (7 atoms, 784 k-points, spin-polarised): from 5 s (bands at 75 k-points) to 9 s (bands at 180 k-points) on 16 vCPUs, summing to 22 s.", "BoltzTraP2, band interpolation and Boltzmann transport, 2 runs (7 atoms, 8 bands): 15 s (75 irreducible k-points) and 16 s (180 irreducible k-points) on 4 vCPUs (Intel Xeon).", "Together these used 7.9 vCPU-minutes."]}}